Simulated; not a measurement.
{"formula": "LiBO2", "space_group": "I-42d", "property": "point defect", "of": {"defect": "Ge on B's site"}, "method": {"name": "HSE06 supercell at one k-point, with the atoms held where r²SCAN left them after a search in PBEsol, and corrected for its size", "program": "VASP 6.6.1, with our DFT code for the band gap and the permittivities, and pydefect 0.10.1 for the correction"}, "notes": ["Charges from +1 to −3 were calculated, in a supercell of 128 atoms whose images lie 10.6 Å apart. There, at one mean-value k-point, away from Γ, VASP relaxed 17 defect structures with PBEsol, and then, with r²SCAN, the best at each charge that the defect held. A relaxation stops, often at its first step in the second functional, once it is predicted to gain under 4 meV more in the first or 8 meV in the second, and that gain is counted. One that runs out of steps may have up to 50 meV left. The size correction (after Kumagai and Oba) uses a static permittivity of 6.5 to 9.9 by axis.", "Only the nearest neighbours are listed, so longer bonds may be left out.", "The remaining notes are on the crystal's structure and ground state.", "The measured crystal that matches it was made under high pressure, and may be only metastable at normal pressure.", "The gap in r²SCAN is typically 20 to 30% too narrow, by our tests."], "caution": "Some of these results are doubtful; see the notes after them.", "structure": {"cell": {"a": 4.177, "c": 6.535}, "sites": [["Li", "4a", 0, 0, 0], ["B", "4b", 0, 0, 0.5], ["O", "8d", 0.3412, 0.25, 0.125]], "relaxed_in": "r²SCAN", "starting_structure": "a measured one from the Crystallography Open Database"}, "values": {"host_band_gap_eV": 9.21, "stable_charges": [1, -1, -2, -3], "transition_levels": [{"charges": "+1/-1", "above_valence_band_eV": 5.93, "below_conduction_band_eV": 3.29}, {"charges": "-1/-2", "above_valence_band_eV": 8.51, "below_conduction_band_eV": 0.7}, {"charges": "-2/-3", "above_valence_band_eV": 8.68, "below_conduction_band_eV": 0.53}]}, "ground_state": {"method": "r²SCAN", "program": "our DFT code", "energy_above_hull_meV_per_atom": 0, "magnetic_order": "none"}, "notes_on_the_results": {"notes": ["VASP then ran HSE06 on five of the defect's structures and on the perfect cell, with the atoms held. Those are the states that were stable in r²SCAN or might become so, and the hybrid hasn't tested any other charge. The valence-band top is the perfect cell's highest level, moved by r²SCAN's step from its k-point to the true top, and the gap of 9.2 eV is HSE06's by our DFT code.", "As the Fermi level rises through the gap, the defect's charge goes from +1 to −1, then −2, then −3. (+1/−1) lies 5.93 eV above the valence-band top and 3.29 eV below the conduction-band bottom. It takes more than one electron at once (negative U), and there the charge 0 lies 0.14 eV higher. (−1/−2) lies 8.51 eV above the valence-band top and 0.70 eV below the conduction-band bottom. (−2/−3) lies 8.68 eV above the valence-band top and 0.53 eV below the conduction-band bottom.", "Counting from the valence-band top, the study from r²SCAN's energies, in the same gap, has (+1/−1) at 5.94 eV; (−1/−2) at 8.56 eV; (−2/−3) at 8.85 eV.", "At a charge of +1, it has 4 O at 1.75 Å, where B had 4 O at 1.48 Å. At a charge of −1, it has 4 O at 1.90 to 2.01 Å, where B had 4 O at 1.48 Å, and lies 0.5 Å off the site. At a charge of −2, with one unpaired electron and 49% of the atoms' spin on one Ge, it has 4 O at 2.03 to 2.12 Å and 2 Li at 2.39 Å, where B had 4 O at 1.48 Å, and lies 0.5 Å off the site, and 2 O atoms have moved 0.7 Å away from the defect's site. At a charge of −3, it has 3 O at 1.91 to 2.20 Å and 2 Li at 2.26 Å, where B had 4 O at 1.48 Å (of which 1 O is now 2.62 Å away), and lies 0.9 Å off the site, and 2 O atoms have moved 0.9 Å away from the defect's site.", "The charge −2 is stable by only 0.08 eV, which is within this method's error, so it may not be stable at all. HSE06 often makes so wide a gap too narrow, by a few tenths of an eV or, in the widest, by over 2 eV, so levels may lie further from one edge or both than is given, and one just inside the true gap may be missed."], "on_the_method": {"known_error": "Twenty donors' levels were 0.13 eV from measured ones on average, but the eight deeper than 0.1 eV were 0.3 off and the worst 1.2."}}, "run_times": {"this_property": ["Our DFT code, r²SCAN single point (8 atoms, 144 k-points): 5 s on 4 vCPUs (AMD EPYC).", "Our DFT code, HSE06 single point with band energies (8 atoms, 5×5×5 k-mesh, bands at 3 k-points): 12 s on 16 vCPUs (AMD EPYC).", "Our DFT code, r²SCAN single point with band energies (8 atoms, 7×7×7 k-mesh, bands at 4 k-points): 5 s on 4 vCPUs (AMD EPYC).", "Our DFT code, r²SCAN DFPT Γ-point phonons, permittivity and Born charges with their ground state (8 atoms, 144 k-points, further k-points of its own for the field's response): 16 s on 4 vCPUs (AMD EPYC).", "pydefect, finite-size charge corrections, 22 runs: 2 to 3 s each on 4 vCPUs (AMD EPYC), summing to 57 s.", "Its runs, timed or not, include those on the perfect crystal, and the semilocal search for the defect's structures."]}}